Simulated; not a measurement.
{"property": "capture of carriers at a defect's level", "host": "zinc-blende GaAs", "formula": "GaAs", "space_group": "F-43m", "defect": "O on a site of As", "symbol": "O_As", "level": "(+1/0)", "series": ["Capture at the levels of O_As in zinc-blende GaAs", "Capture at the (+1/0) level of O_As in zinc-blende GaAs, alone and with a neighbouring defect", "Capture at the (+1/0) level of defects on a site of As in zinc-blende GaAs", "Capture at the (+1/0) level of O on an anion's site, in several hosts"], "method": "Every value is calculated by DFT, and not measured, in our plane-wave PAW DFT code. Each is under its method's name: the screened hybrid HSE06; DD-r²SCAN, which is r²SCAN with a share of 1/ε∞ = 0.086 of unscreened exact exchange; the middle-range hybrid HISS; or plain r²SCAN, whose gap is too narrow. The cell has 216 sites, on r²SCAN's lattice, with one mean-value k-point and smooth cutoffs centred on 510 eV (HSE06 and HISS) and 540 eV (DD-r²SCAN and r²SCAN). The defect's runs and the band edges take large frozen cores for As. Each charge's start came from a search of many sites, shapes and spins in r²SCAN and HSE06, on an earlier build. HSE06 relaxed those starts. To find two states that a downhill path joins, one charge's structure is then given the other charge and relaxed. Each method relaxed both states at those spins, and followed each along the line through the minima, with closed shells kept unpolarised. Lower electronic states were searched for at both minima's structures, and not at the other points. The points take a looser SCF tolerance than the default, which moved a test's energy by under 0.2 meV. Where the carrier leaves its orbital on the defect, the difference of the two curves is extended as a straight line. Levels have Kumagai and Oba's correction (Phys. Rev. B 89, 195205), and count from that method's own band edges. The ions beyond the cell are added, as a second vibration that a point charge displaces, to the relaxation energies, Huang–Rhys factors, light, barriers and cross-sections. Cross-sections follow Alkauskas, Yan and Van de Walle (Phys. Rev. B 90, 075202), on each method's anharmonic curves. All take HSE06's electron–phonon coupling with the bands within 26 meV of the edge, uncorrected for the cell's charge, and a point charge's Sommerfeld factor at HSE06's harmonic mean mass. That analysis is by our own code. There is no spin–orbit coupling, dispersion term, vibrational entropy or narrowing of the gap by vibrations.", "lab_check": {"result": "This kind missed most of the marks that were set before it was compared with measurements. Only its levels passed. The figures are HSE06's, mostly for Si, Ge and GaN, and no gate oxide or silicon nitride was checked.", "levels": "Passed in HSE06 and DD-r²SCAN, and missed in the other two. 55 of 57 were found, and missed by 0.13 eV on average (10% of the gap), and by up to 0.67. DD-r²SCAN's missed by 0.13, HISS's by 0.18 and r²SCAN's by 0.28. Differences within a host missed by 0.14 eV, which is 90% of their mean size, though those over 0.2 eV had the right sign in 93% of pairs. The only three in oxides (Ga₂O₃ and ZnO) were all about 0.4 eV too shallow (34 to 71% of their depth). HSE06's gaps of GaN and AlN are 8% too narrow, and the other hybrids' 5 to 16% too wide. Oxides' gaps may be further off.", "relaxation_energies": "Missed. 20 were too large by 0.17 eV on average (53% of the measured mean), as an offset and not a factor, and the other hybrids' were larger still. In GaN about 0.07 eV of that comes from how the measured ones are defined. Changes within a host were good to 28%, and those over 0.1 eV had the right sign in 96% of pairs. Ten phonon energies were 37% too low, largely as they leave out the ions beyond the cell.", "light": "Missed. All 16 energies were too low, by 0.45 eV on average (17%; DD-r²SCAN's missed by 12% and HISS's by 11%) and by up to 1.3 in ZnO, though changes over 0.2 eV within a host all had the right sign. Ten widths in GaN were within 11% on average, but their order was unreliable.", "cross_sections": "Missed badly. 30 of 44 got a value. The 16 that release under three times their relaxation energy were off by a median factor of 10, and by up to 10⁵. The other 14 were off by a median factor of about 6,000, and by up to 10¹⁰ or more, nearly all too low, as were all 7 at attractive centres.", "barriers": "Missed. The cross-sections' own had a value for only 11, which missed by 0.02 eV on average, or as much as their size. Of the 16 classical barriers on the curves, 8 were under 0.1 eV, and the rest were 0.12 to 2.3 eV. So a high barrier or a small cross-section here doesn't show that the real capture is slow."}, "known_error": "A random sample, of 69 levels of 25 defects, was repeated in HSE06 in a cell about twice as large, at one k-point. In gaps over 2 eV the levels moved by 0.3% of the gap on average, the relaxation energies by 1.5% of their mean and the barriers by 5% of theirs. In narrower gaps those were 1.3%, 7% and 27%, the last mostly in a few cases. Cross-sections typically moved under twofold, but at worst by over 10⁵ (in Ge). By the later, fuller set of those repeats, about one in nine distances between the minima, and one in seven Huang–Rhys factors, moved by 10% or more. Searching 26 crossings in all coordinates changed their barriers by about 20% of their mean, and lowered 5 by over 0.1 eV. In a small cell, VASP's HSE06 repeated 172 sums of the two relaxation energies to 0.3% of their mean in the wider gaps, and to 0.5% in the narrower. In one more it ended in another electronic state, and was 55% higher. A barrier that rests on an extended curve is rough. Searching 61 defects again, with three times the random moves, found a lower state at 7 of their 183 stable charges (4%).", "definitions": "Q is the mass-weighted distance along the straight line from the higher charge's minimum (x = 0) to the lower's (x = 1). A charge's relaxation energy is its energy at the other's structure above its own minimum. Its phonon energy is from the cell's curvature along Q about that minimum, and its Huang–Rhys factor counts the phonons in its relaxation. A barrier on the curves is the least classical energy at which the two states meet, with the carrier at its band's edge. Tunnelling or a crossing off the line can make a real activation energy far lower, and a repulsive centre's field adds to it. Marcus's is (released − λ)²/4λ, for the mean relaxation energy λ, where the two are within twofold. A capture is inverted if it releases more than the final charge's relaxation energy. Light's energies are vertical ones, between the level and that band's edge. They're given where they lie in the gap and both charges keep the carrier on the defect, and don't show that it glows. A width is at half height, for a Gaussian. It takes one vibration along the line for all those in the cell, and so is narrower than they would give wherever soft and stiff ones both take part. A cross-section is for direct capture by many phonons alone, into one final structure, and is the coefficient over √(3kT/m), with the density-of-states mass. It leaves out capture through excited or hydrogen-like states, other vibrations, Auger capture and light, so a real one can be far larger. The carrier is taken to be in its band, though many oxides trap holes by themselves. A host's atom between the sites, with an empty site beside it, has sometimes just swung aside by about 1 Å, with its bonds whole. A small v is a vacancy.", "notes_with_values_in_HSE06_unless_they_name_another_method": ["Some of these results are doubtful; see the notes after them."], "band_gap_eV": {"HSE06": 1.35, "DD-r²SCAN": 1.35, "HISS": 1.72, "r²SCAN": 0.96}, "level_above_valence_band_eV": {"HSE06": 1.04, "DD-r²SCAN": 0.98, "HISS": 1.25, "r²SCAN": 0.76}, "distance_between_the_minima_u½Å": {"HSE06": 4.6, "DD-r²SCAN": 4.44, "HISS": 4.43, "r²SCAN": 4.33}, "longest_move_of_an_atom_Å": {"HSE06": 0.51, "DD-r²SCAN": 0.49, "HISS": 0.49, "r²SCAN": 0.48}, "part_of_each_relaxation_energy_from_ions_beyond_the_cell_eV": 0.01, "states": [{"charge": 1, "net_spin_μB": 0, "structure_in_HSE06": "One O lies 0.51 Å from a 4-fold site of As, with 3 Ga at 2.01 Å.", "relaxation_energy_eV": {"HSE06": 0.45, "DD-r²SCAN": 0.45, "HISS": 0.52, "r²SCAN": 0.38}, "phonon_energy_meV": {"HSE06": 13, "DD-r²SCAN": 14, "HISS": 15, "r²SCAN": 13}, "Huang_Rhys_factor": {"HSE06": 33.0, "DD-r²SCAN": 32.0, "HISS": 34.0, "r²SCAN": 28.0}}, {"charge": 0, "net_spin_μB": 1, "structure_in_HSE06": "One O lies 0.61 Å from a 4-fold site of As, with 3 Ga at 1.99 to 2.00 Å.", "relaxation_energy_eV": {"HSE06": 0.3, "DD-r²SCAN": 0.32, "HISS": 0.35, "r²SCAN": 0.27}, "phonon_energy_meV": {"HSE06": 13, "DD-r²SCAN": 14, "HISS": 15, "r²SCAN": 13}, "Huang_Rhys_factor": {"HSE06": 22.0, "DD-r²SCAN": 22.0, "HISS": 23.0, "r²SCAN": 20.0}}], "electron_capture": {"reaction": "O_As(+1) + e⁻ → O_As(0)", "centre": "attractive", "energy_released_eV": {"HSE06": 0.31, "DD-r²SCAN": 0.37, "HISS": 0.47, "r²SCAN": 0.2}, "barrier_on_the_curves_eV": {"HSE06": 0.0, "DD-r²SCAN": 0.01, "HISS": 0.05, "r²SCAN": 0.01}, "Marcus's_barrier_eV": {"HSE06": 0.0, "DD-r²SCAN": 0.0, "HISS": 0.0, "r²SCAN": 0.01}, "emitted_light_eV": {"DD-r²SCAN": 0.05, "HISS": 0.12}, "absorbed_light_that_frees_the_carrier_eV": {"HSE06": 0.76, "DD-r²SCAN": 0.82, "HISS": 0.99, "r²SCAN": 0.58}, "doubts_on_the_cross_section": "A value over 7.0e-13 cm² passes what s-wave scattering allows at 300 K, so it only shows that the capture is very fast.", "direct_multiphonon_cross_section_at_300_K_cm²": {"HSE06": 1.4e-12, "DD-r²SCAN": 1.3e-12, "HISS": 3.7e-13, "r²SCAN": 4.9e-13}, "its_range_among_the_hybrids_in_decades": 0.6, "in_HSE06": {"coupling_eV_per_u½Å": 0.059, "coupling_taken_at": "O_As(0)", "Sommerfeld_factor_at_300_K": 3.2, "coefficient_at_300_K_cm³_per_s": 6.6e-05, "cross_section_cm²": {"150 K": 3.4e-12, "450 K": 8.2e-13}, "its_activation_energy_near_300_K_eV": -0.03}}, "hole_capture": {"reaction": "O_As(0) + h⁺ → O_As(+1)", "centre": "neutral", "energy_released_eV": {"HSE06": 1.04, "DD-r²SCAN": 0.98, "HISS": 1.25, "r²SCAN": 0.76}, "barrier_rests_on_an_extended_curve_in": "DD-r²SCAN and r²SCAN", "barrier_on_the_curves_eV": {"HSE06": 0.32, "DD-r²SCAN": 0.19, "HISS": 0.38, "r²SCAN": 0.11}, "Marcus's_barrier_eV": {"HSE06": 0.3, "DD-r²SCAN": 0.23, "HISS": 0.38, "r²SCAN": 0.14}, "emitted_light_eV": {"HSE06": 0.59, "DD-r²SCAN": 0.53, "HISS": 0.73, "r²SCAN": 0.37}, "its_width_at_0_K_eV": {"HSE06": 0.18, "DD-r²SCAN": 0.18, "HISS": 0.2, "r²SCAN": 0.16}, "absorbed_light_that_frees_the_carrier_eV": {"HSE06": 1.34, "DD-r²SCAN": 1.3, "HISS": 1.6}, "direct_multiphonon_cross_section_at_300_K_cm²": {"HSE06": 7.8e-19, "DD-r²SCAN": 1.6e-17, "HISS": 8.9e-20, "r²SCAN": 2e-16}, "its_range_among_the_hybrids_in_decades": 2.3, "in_HSE06": {"coupling_eV_per_u½Å": 0.016, "coupling_taken_at": "O_As(0)", "Sommerfeld_factor_at_300_K": 1.0, "coefficient_at_300_K_cm³_per_s": 1.2e-11, "cross_section_cm²": {"150 K": 3.1e-21, "450 K": 1.2e-17}, "its_activation_energy_near_300_K_eV": 0.19}}, "agreement_between_methods": {"the_level_lies": {"in the gap's upper half": "HSE06, DD-r²SCAN, HISS and r²SCAN"}, "the_lower_barrier_on_the_curves_is": {"the electron's": "HSE06, DD-r²SCAN, HISS and r²SCAN"}, "the_electron's_capture_is": {"inverted": "HSE06, DD-r²SCAN and HISS", "not inverted": "r²SCAN"}, "the_hole's_capture_is": {"inverted": "HSE06, DD-r²SCAN, HISS and r²SCAN"}, "range_of_λ_among_the_hybrids_as_percent_of_its_mean": 16}, "atoms_in_HSE06": {"orbital_that_takes_the_carrier": "By Löwdin's projections at x = 0.4 and one k-point, which can make like atoms differ, it has 34% on Ga4 (mostly p), 6% on Ga3 (mostly p) and 6% on Ga2 (mostly p), and 16% on the half of the atoms that is furthest from the defect.", "bonds_and_near_distances_that_change_most_Å_from_+1_to_0": ["Ga4–As3 2.395 → 2.462", "Ga4–As2 2.395 → 2.460", "Ga4–As1 2.395 → 2.460", "As2–Ga6 2.484 → 2.452", "As1–Ga5 2.484 → 2.452", "As3–Ga7 2.484 → 2.452"], "columns": "atom | place at x = 0, in Å from the defect's middle | move to x = 1, in Å | moments at x = 0 and 1, in μB | Bader charges likewise", "nearest_atoms": ["O1 | 0.00 0.00 0.00 | 0.06 0.06 0.06 | 0.00 0.06 | -1.31 -1.33", "Ga1 | 1.01 -1.42 1.01 | 0.00 -0.01 0.00 | 0.00 0.03 | 1.07 1.07", "Ga2 | 1.01 1.01 -1.42 | -0.01 -0.01 -0.01 | 0.00 0.03 | 1.07 1.06", "Ga3 | -1.42 1.01 1.01 | -0.01 -0.01 -0.01 | 0.00 0.03 | 1.07 1.06", "Ga4 | -1.99 -1.99 -1.99 | 0.30 0.29 0.30 | 0.00 0.35 | 0.78 0.61", "As1 | -0.27 -3.17 -3.17 | -0.05 0.03 0.03 | 0.00 0.06 | -0.81 -0.81", "As2 | -3.17 -3.17 -0.27 | 0.03 0.03 -0.05 | 0.00 0.06 | -0.81 -0.81", "As3 | -3.17 -0.27 -3.17 | 0.03 -0.05 0.03 | 0.00 0.06 | -0.81 -0.81", "Ga5 | -1.74 -4.58 -4.58 | 0.01 0.02 0.03 | 0.00 0.02 | 0.81 0.81", "Ga6 | -4.58 -4.58 -1.74 | 0.03 0.02 0.01 | 0.00 0.02 | 0.81 0.81", "Ga7 | -4.58 -1.74 -4.58 | 0.03 0.01 0.03 | 0.00 0.02 | 0.81 0.81"]}, "curves_in_HSE06": {"columns": "x | Q in u½Å | the cell's energy in eV above its own minimum, of O_As(+1) | of O_As(0). Brackets mark a point that the curve leaves out, as one charge's electrons are changing their state there or before it, and a dash one that wasn't obtained.", "points": ["-2.27 | -10.45 | 2.552 | –", "-1.68 | -7.75 | 1.401 | –", "-1.12 | -5.18 | 0.612 | (0.880)", "-0.56 | -2.58 | 0.147 | 0.551", "0.00 | 0.00 | 0.000 | 0.283", "0.20 | 0.92 | 0.018 | 0.204", "0.40 | 1.84 | 0.071 | 0.128", "0.60 | 2.76 | 0.158 | 0.062", "0.80 | 3.68 | 0.278 | 0.017", "1.00 | 4.60 | 0.430 | 0.000", "1.59 | 7.30 | 1.040 | 0.166", "2.10 | 9.68 | 1.739 | 0.600", "2.69 | 12.37 | (2.620) | 1.374", "3.27 | 15.07 | – | 2.380"]}, "host_crystal": {"primitive_cell_Å": ["2.8340 -2.8341 0.0000", "-2.8340 0.0000 -2.8340", "2.8340 2.8341 0.0000"], "supercell_matrix": [[3, 6, 3], [3, 0, 3], [3, 0, -3]], "nearest_image_Å": 17, "means_over_directions_in_r²SCAN": {"optical_permittivity": 11.67, "static_permittivity": 13.6, "mean_longitudinal_optical_phonon_meV": 36}, "masses_of_one_band_and_valley_in_HSE06": {"electron": {"density_of_states": 0.061, "harmonic_mean": 0.061}, "hole": {"density_of_states": 0.58, "harmonic_mean": 0.13}}}, "notes_on_the_results": {"notes_with_values_in_HSE06_unless_they_name_another_method": ["O_As(0) is never the lowest charge (a negative U), by at least 0.07 eV: +1 and -1 are equal at 0.97 eV from the valence band's edge.", "In this host bonds that should be equal can come out slightly unequal. "]}, "run_times": ["HSE06 relaxation and search for lower electronic states in our DFT code, 3 runs (216 atoms): 50 to 66 s each on one H100.", "HSE06 in our DFT code: both charges' relaxations, the points of both curves, and the searches for lower electronic states (216 atoms): 508 s on one H100.", "HSE06 relaxation of the perfect supercell, and band edges in the primitive cell, in our DFT code (216 atoms): 16 s on one H100.", "HSE06 electron–phonon couplings with the band edges in our DFT code (216 atoms): 527 s on one H100.", "DD-r²SCAN in our DFT code: both charges' relaxations, the points of both curves, and the searches for lower electronic states (216 atoms): 561 s on one H100.", "DD-r²SCAN relaxation of the perfect supercell, and band edges in the primitive cell, in our DFT code (216 atoms): 33 s on one H100.", "HISS in our DFT code: both charges' relaxations, the points of both curves, and the searches for lower electronic states (216 atoms): 573 s on one H100.", "HISS relaxation of the perfect supercell, and band edges in the primitive cell, in our DFT code (216 atoms): 32 s on one H100.", "r²SCAN in our DFT code: both charges' relaxations, the points of both curves, and the searches for lower electronic states (216 atoms): 4,164 s on 32 vCPUs (Intel Xeon).", "r²SCAN relaxation of the perfect supercell, and band edges in the primitive cell, in our DFT code (216 atoms): 182 s on 32 vCPUs (Intel Xeon)."]}